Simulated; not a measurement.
{"formula": "K2ReCl5F", "space_group": "I4mm", "property": "magnetic ordering temperature, exchange couplings and magnons", "method": {"name": "r²SCAN+rVV10 fit to collinear orders' energies, with a classical Monte Carlo", "program": "The DFT code and UppASD 6.0.2", "known_error": "On insulators in our tests, it came within a quarter of the measured ordering temperature for 8 of 17, and was mostly too high."}, "notes": ["The couplings are from the energies of collinear orders, with the relaxed crystal held. 12 runs were made, in cells of up to 36 atoms. The k-meshes have 16 to 36 points.", "The Curie–Weiss temperature is much rougher than an ordering temperature, and can have the wrong sign where couplings compete.", "A coupling's neighbours are the number of such pairs that an atom of its first site has, on average.", "With the same couplings, quantum spins S would have mean-field and Curie–Weiss temperatures (S + 1)/S times as large as these classical ones.", "The values leave out spin–orbit coupling.", "The remaining notes are on the crystal's structure and ground state.", "Without a U, the gap in r²SCAN+rVV10 of a compound with moments on an open d shell can be several times too narrow.", "The magnetic orders were compared without spin–orbit coupling, which is strong on Re, and can change which is lowest.", "r²SCAN+rVV10 can choose the wrong magnetic order, or give one to a crystal that really has none."], "caution": "Some of these results are doubtful; see the notes after them.", "values": {"neel_temperature_K": 14, "mean_field_temperature_K": 35, "curie_weiss_temperature_K": -74, "model_keeps_the_order": true, "magnon_bandwidth_meV": 9.4, "fastest_magnon_speed_km_per_s": 6.9, "mean_spins_with_what_they_induce_μB": {"Re": 3.0}, "chief_couplings": [{"pair": "Re–Re", "distance_Å": 6.75, "neighbours": 8, "spins": "half opposed", "J_meV": -1.28}, {"pair": "Re–Re", "distance_Å": 6.87, "neighbours": 4, "spins": "opposed", "J_meV": -2.25}]}, "structure": {"cell": {"a": 6.869, "c": 9.364}, "sites": [["K", "4b", 0, 0.5, 0], ["Re", "2a", 0, 0, 0.2496], ["Cl", "2a", 0, 0, -0.0002], ["Cl", "8c", 0.2429, 0.2429, 0.251], ["F", "2a", 0, 0, 0.4581]], "relaxed_in": "r²SCAN+rVV10", "starting_structure": "a calculated one from the Alexandria database"}, "ground_state": {"method": "r²SCAN+rVV10", "program": "dft", "energy_above_hull_meV_per_atom": 25, "magnetic_order": "antiferromagnetic"}, "notes_on_the_results": {"notes": ["They are fitted to E = −Σ J e·e over pairs of unit vectors, so a positive J favours parallel spins. There are 3 couplings, out to 9.4 Å, which take in those of longer bonds. Of the couplings, 1 is too small to tell from none, and taken as none. The fit misses the energies by 0.05 meV per spin, where those energies span 14 meV per spin.", "All of one atom's couplings add up to: Re +8.98 meV. In such a sum each counts as positive where it favours this order. In the model, parallel spins lie 14 meV per spin above this order, with the structure held.", "In the model this order is stable against every small turn, so no spiral, canting or other order lies lower.", "In one direction its order has next to no stiffness, since its layers or chains are hardly coupled or since couplings cancel, and a lone layer or chain of such spins never quite orders. So the Monte Carlo's figure is only an estimate: the temperature at which the order spreads across the finite sample that was simulated, or across one of its layers. Whether and where the real crystal orders would depend on its anisotropy and on quantum fluctuations, which are left out. Couplings that oppose this order cancel 36% of those that favour it. The Monte Carlo's figure is sensitive to errors in that share.", "The magnons are from linear spin-wave theory without anisotropy. The long waves' speed in the slowest direction couldn't be settled."]}, "run_times": {"this_property": ["r²SCAN+rVV10 single point, 4 runs (18 atoms, spin-polarised): from 29 s to 42 s (both of those: 36 k-points) on 4 vCPUs (Intel Xeon), summing to 2.4 min.", "r²SCAN+rVV10 single point, 8 runs (spin-polarised): from 13 s (18 atoms, 24 k-points) to 26 s (36 atoms, 16 k-points) on 16 vCPUs (Intel Xeon), summing to 2.5 min.", "UppASD, classical Heisenberg Monte Carlo temperature scan with the model's ground state and spin waves (2 spins and 12 couplings per cell, supercells of some thousands of spins): 32 s on 16 vCPUs (AMD EPYC).", "Together these used 59 vCPU-minutes."]}}